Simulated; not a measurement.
{"formula": "AgAsTeO6", "space_group": "P-31c", "property": "Seebeck coefficient against doping and temperature", "of": {"carriers": "electrons"}, "method": {"name": "Boltzmann equation at a constant relaxation time, on r²SCAN's bands with spin–orbit coupling", "program": "The DFT code and BoltzTraP2 26.3.1", "known_error": "In our tests on 18 doped crystals with gaps under 1 eV in r²SCAN, it missed 76 measured coefficients by 24 μV/K in the median, and nine in ten by under 100. Our checks add no k-points between the lines that a note describes, so a value can occasionally be off by several times what they show, above all where many bands cross near an edge, as in a supercell."}, "notes": ["Each mass is that of one parabolic band with as many electrons and the same conductivity or Seebeck coefficient. Those are of the electrons alone, and count the undoped crystal's own among them.", "The values without an axis are for grains of all orientations side by side.", "While one sign of carrier conducts, the coefficient depends on how the relaxation time changes with energy, and not on its length. The second set of values has scattering in proportion to the density of states, which in doped crystals missed measurements by more, nearly always falling short, and sometimes had the wrong sign.", "The highest power factor is sought among the dopings of 10¹⁷ to 10²¹ per cm³ that give the coefficient the carriers' own sign, and leave the Fermi level within 0.5 eV of the gap.", "Doping only moves the Fermi level in the static crystal's bands, which is crude at 10²¹ per cm³. Phonon drag and polarons are left out, and whether the crystal can be so doped or so heated isn't calculated.", "The remaining notes are on the crystal's structure and ground state.", "r²SCAN puts Cu's and Ag's filled d levels too high, so such a compound's gap is typically 0.8 to 1.5 eV too narrow, and can close."], "caution": "Some of these results are doubtful; see the notes after them.", "structure": {"cell": {"a": 5.023, "c": 10.606}, "sites": [["Ag", "2b", 0, 0, 0], ["As", "2c", "1/3", "2/3", 0.25], ["Te", "2d", "2/3", "1/3", 0.25], ["O", "12i", 0.0135, 0.3848, 0.1504]], "relaxed_in": "r²SCAN", "starting_structure": "a calculated one from the Alexandria database"}, "values": {"net_doping_per_cm3": [1e+18, 1e+19, 1e+20, 1e+21], "seebeck_coefficient_microvolt_per_K": {"300 K": [-362, -176, -51, null], "600 K": [-452, -259, -97, null], "900 K": [-355, -306, -135, null]}, "seebeck_coefficient_with_scattering_by_density_of_states_microvolt_per_K": {"300 K": [-317, -137, -30, null], "600 K": [-404, -213, -62, null], "900 K": [-391, -259, -91, null]}, "seebeck_coefficient_by_axis_microvolt_per_K": {"a": {"300 K": [-363, -176, -51, null], "600 K": [-452, -260, -98, null], "900 K": [-383, -308, -136, null]}, "c": {"300 K": [-362, -176, -51, null], "600 K": [-450, -258, -96, null], "900 K": [-274, -301, -134, null]}}, "conductivity_over_relaxation_time_1e18_per_ohm_m_s": {"300 K": [0.078, 0.77, 7.2, null], "600 K": [0.075, 0.75, 7.0, null], "900 K": [0.16, 0.74, 6.8, null]}, "conductivity_over_relaxation_time_by_axis_1e18_per_ohm_m_s": {"a": {"300 K": [0.089, 0.88, 8.2, null], "600 K": [0.086, 0.85, 8.0, null], "900 K": [0.18, 0.84, 7.8, null]}, "c": {"300 K": [0.057, 0.56, 5.2, null], "600 K": [0.055, 0.54, 5.0, null], "900 K": [0.13, 0.53, 4.9, null]}}, "undoped_seebeck_coefficient_microvolt_per_K": {"600 K": -444, "900 K": -312}, "undoped_seebeck_coefficient_with_scattering_by_density_of_states_microvolt_per_K": {"600 K": -644, "900 K": -417}, "undoped_seebeck_coefficient_by_axis_microvolt_per_K": {"a": {"600 K": -516, "900 K": -359}, "c": {"600 K": -258, "900 K": -184}}, "undoped_conductivity_over_relaxation_time_1e18_per_ohm_m_s": {"600 K": 0.0053, "900 K": 0.13}, "undoped_conductivity_over_relaxation_time_by_axis_1e18_per_ohm_m_s": {"a": {"600 K": 0.0057, "900 K": 0.14}, "c": {"600 K": 0.0044, "900 K": 0.1}}, "undoped_carriers_of_each_sign_per_cm3": {"600 K": 6e+16, "900 K": 1.5e+18}, "fermi_level_above_the_conduction_band_bottom_eV": {"300 K": [-0.04, 0.03, 0.2, null], "600 K": [-0.14, -0.01, 0.19, null], "900 K": [-0.2, -0.08, 0.17, null]}, "conductivity_mass_in_electron_masses": {"300 K": [0.36, 0.37, 0.39, null], "600 K": [0.37, 0.38, 0.4, null], "900 K": [0.39, 0.39, 0.41, null]}, "seebeck_mass_in_electron_masses": {"300 K": [0.36, 0.36, 0.37, null], "600 K": [0.37, 0.37, 0.38, null], "900 K": [0.37, 0.37, 0.38, null]}, "highest_power_factor_over_relaxation_time_1e10_W_per_m_K2_s": {"300 K": 2.5, "600 K": 7.0, "900 K": 13}, "doping_at_that_power_factor_per_cm3": {"300 K": 2e+19, "600 K": 5e+19, "900 K": 1e+20}, "seebeck_coefficient_at_that_power_factor_microvolt_per_K": {"300 K": -131, "600 K": -134, "900 K": -135}, "gap_of_these_bands_eV": 0.81}, "ground_state": {"method": "r²SCAN", "program": "dft", "energy_above_hull_meV_per_atom": 0, "magnetic_order": "none"}, "notes_on_the_results": {"notes": ["The undoped crystal's own electrons and holes change the coefficient by 10 μV/K or more up to 10¹⁸ per cm³ at 900 K, and the second set's often at heavier doping and lower temperature too. Those values hang on the gap, and on giving electrons and holes the same relaxation time. r²SCAN usually makes a gap too narrow. HSE06 gives these bands a gap of 2.06 eV.", "The bands have a gap of 0.81 eV, against a gap of 0.86 eV without spin–orbit coupling.", "Within 0.3 eV of their bottom, the conduction bands have minima at Γ (one valley).", "The sums count the calculated bands' states within 1.2 eV of the band edges, with BoltzTraP2's limit on the Fermi function's argument (fd._FD_XMAX) set to 60. For the second set, our script finds the mean squared velocity at each energy in bins of 0.005 meV, on up to eight randomly shifted k-meshes.", "BoltzTraP2 interpolated the bands from 394 k-points that symmetry leaves distinct, and misses further points near the edges by about 2 meV. The crystal's lattice planes lie up to 10.6 Å apart, so each k-point near a band edge was put on a line of 16 across the zone, at right angles to those planes. As a check, the sums were repeated with lines of half as many, and with a Fourier series that is smoother from one line to the next, each time with other random shifts. That changes the given tables of Seebeck coefficients and conductivities by 4% or less, with a coefficient's size taken as at least 86 μV/K and at most 500.", "The undoped values hang on the gap, and the coefficient above all on the assumption that electrons and holes have the same relaxation time. At 600 K they hold only for a perfect crystal, since a real one's defects can outnumber so few carriers. At 300 K so few carriers cross the gap that they aren't given.", "A null Seebeck coefficient at one doping is where the Fermi level would lie over 0.5 eV beyond the gap, which wasn't calculated."]}, "run_times": {"this_property": ["r²SCAN+SOC single point with band energies, 3 runs (18 atoms, 108 k-points): from 14 s (bands at 6 k-points) to 50 s (bands at 138 k-points) on 16 vCPUs (AMD EPYC), summing to 86 s.", "r²SCAN+SOC single point with band energies, 2 runs (18 atoms, 108 k-points): 50 s (bands at 127 k-points) and 79 s (bands at 126 k-points) on 16 vCPUs (Intel Xeon).", "BoltzTraP2, band interpolation and Boltzmann transport, 3 runs (18 atoms, 8 bands): from 17 s (210 irreducible k-points) to 23 s (394 irreducible k-points) on 4 vCPUs (AMD EPYC), summing to 61 s.", "BoltzTraP2, band interpolation and search for valleys (18 atoms, 8 bands, 147 irreducible k-points): 4 s on 4 vCPUs (AMD EPYC).", "Together these used 62 vCPU-minutes."]}}